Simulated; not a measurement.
{"material": "Ti₂AlN on CdSe(10-10)", "family": "semiconductors under one contact", "design": {"semiconductor": "CdSe", "face": "(10-10)", "contact": "Ti2AlN"}, "name": "Ti₂AlN on CdSe(10-10)", "semiconductor": "CdSe", "semiconductor_face": "(10-10)", "contact": "Ti2AlN", "contact_structure": "MAX phase", "contact_space_group": "P6_3/mmc", "spin": "none, so any magnetic order is left out", "terminating_element": null, "segregated_element": null, "method": "Periodic cells of alternating semiconductor and contact, each with two interfaces and its own orientation of the contact, which takes the strain. The learned potential PET-MAD chose each cell's endings and arrangement. Our DFT code then relaxed all but the semiconductor's middle in r²SCAN (PAW, 480 eV). A barrier joins r²SCAN's Fermi level to the bulk's HSE06 band edges through the electrostatic potential in that middle, with spin–orbit coupling in the valence edge. It and the interface energy are means of the cell's two interfaces. The interface energy is against the bulk semiconductor and the strained contact, whose strain energy is the learned potential's, at the chemical potentials given, which are in the middle of any range that is left free, and against the pure element for any added atoms. That with no reservoir has each cell at the potentials that favour it least, of those that the two crystals allow. A relaxation has settled once its forces are under 0.12 eV/Å and the next step promises under 0.03 eV, or once they are under 0.35 eV/Å and two steps have gained under 0.03 eV.", "check_against_measurements": {"summary": "The calculated electron barriers were compared with 84 published values, for cleanly laid metals and a few silicides on 16 semiconductors, and their difference between two semiconductors under one contact was 0.42 eV off (root mean square), or 0.38 eV without two partly finished cases. Diamond, SiC, GaN and ZnO were then set aside, as their barriers had been 0.6 to 1.2 eV off in separate checks of changing the contact, and on the other eleven it was 0.30 eV off, against 0.58 eV for predicting none, with barriers that were 0.16 eV too low on average, and nearly 0.4 eV on ZnS, ZnTe and CdTe. The difference between two contacts on one III–V crystal was worse than predicting none, and so was that between two nitrides or other such compounds on Si or Ge. On Ge, counting a later comparison, six of the seven contacts that were calculated under 0.35 eV measure 0.49 to 0.60. The ordered alloys, InAs, GaSb, AlSb, AlP, BP, BAs, BeTe, CdSe, the polar faces of CdS, compound contacts on any of these but Si and Ge, hole barriers, interface energies and the effect of changing the face are unchecked.", "properties": {"electron barrier": {"bar": "missed, with an error in a change of 0.42 eV, against a bar of 0.40 and 1.50 for predicting no change, once two partly finished cases are counted", "least_change_taken_as_resolved": "0.45 eV"}}, "failed": {"a barrier's change between two contacts on one III–V crystal": "an error in a change of 0.22 eV, against a bar of 0.40 and 0.17 for predicting no change", "a barrier's change between two nitrides or other such compounds on Si or Ge": "an error in a change of 0.36 eV, against a bar of 0.40 and 0.26 for predicting no change"}}, "notes": ["every interface is clean and at 0 K; the search lets the outer 3 to 4 Å of each crystal mix, which for a reactive metal can take up most or all of the contact, as that may be only 11 Å thick", "the search is short and can miss the lowest arrangement, and the barriers have no image lowering or band bending", "the k-mesh is shifted to leave out the zone's centre, so states at a band's very edge aren't sampled; a negative barrier means that the Fermi level lies in the band, and its size is rough", "VASP supplied the band edges' small steps from the k-mesh to the true extrema, and the spin–orbit shift"], "caution": "Some of these results are doubtful; see the notes after them.", "electron_barrier_eV": -0.13, "hole_barrier_eV": 1.54, "hse06_band_gap_eV": 1.41, "interface_energy_J_per_m2": -1.05, "interface_energy_with_no_reservoir_J_per_m2": 1.21, "values_are": "means over the cells", "cells_without_a_result": 0, "barrier_standard_error_eV": 0.23, "barrier_standard_error_is": "from the difference between a cell's two interfaces", "chemical_potentials_against_the_elements_eV": {"Cd": -0.76, "Se": -0.76, "Ti": -0.86, "Al": -1.73, "N": -1.73}, "cells": [{"contact_face": "(0001)", "contact_strains_percent": [6.8, -6.1], "area_angstrom2": 92.4, "formula": "Al24Cd36N36Se43Ti72", "electron_barrier_eV": -0.13, "hole_barrier_eV": 1.54, "interface_energy_J_per_m2": -1.05, "rough_electron_barriers_at_the_semiconductors_upper_and_lower_faces_from_the_field_in_its_middle_eV": [-0.36, 0.1], "depth_of_the_deepest_atom_whose_bonding_differs_from_the_bulks_angstrom": 4.2, "k_mesh": [4, 2, 1], "largest_force_eV_per_angstrom": 0.103, "relaxation_settled": true, "thickest_mixed_layer_angstrom": 0.0, "contact_atoms": 132, "contact_atoms_over_3.6_angstrom_from_the_semiconductors": 86, "structure_from_the_learned_potential": {"lattice_angstrom": [[4.346, 7.089, 0.0], [-8.692, 7.089, 0.0], [-2.475, -1.742, 41.979]], "species": ["Ti", "Ti", "Ti", "Ti", "Ti", "Ti", "Ti", "Ti", "Ti", "Ti", "Ti", "Ti", "N", "N", "N", "N", "N", "N", "N", "N", "N", "N", "N", "N", "Ti", "Ti", "Ti", "Ti", "Ti", "Ti", "Ti", "Ti", "Ti", "Ti", "Ti", "Ti", "Se", "Se", "Se", "Se", "Se", "Se", "Cd", "Cd", "Cd", "Se", "Se", "Cd", "Se", "Cd", "Cd", "Cd", "Se", "Cd", "Se", "Cd", "Se", "Cd", "Se", "Cd", "Se", "Cd", "Se", "Cd", "Se", "Cd", "Se", "Cd", "Se", "Cd", "Se", "Cd", "Se", "Cd", "Se", "Cd", "Se", "Cd", "Se", "Cd", "Se", "Cd", "Se", "Cd", "Se", "Cd", "Se", "Cd", "Se", "Cd", "Se", "Cd", "Se", "Cd", "Se", "Cd", "Se", "Cd", "Se", "Cd", "Cd", "Se", "Se", "Se", "Cd", "Cd", "Cd", "Cd", "Se", "Se", "Se", "Se", "Se", "Se", "Se", "Ti", "Ti", "Ti", "Ti", "Ti", "Ti", "Ti", "Ti", "Ti", "Ti", "Ti", "Ti", "N", "N", "N", "N", "N", "N", "N", "N", "N", "N", "N", "N", "Ti", "Ti", "Ti", "Ti", "Ti", "Ti", "Ti", "Ti", "Ti", "Ti", "Ti", "Ti", "Al", "Al", "Al", "Al", "Al", "Al", "Al", "Al", "Al", "Al", "Al", "Al", "Ti", "Ti", "Ti", "Ti", "Ti", "Ti", "Ti", "Ti", "Ti", "Ti", "Ti", "Ti", "N", "N", "N", "N", "N", "N", "N", "N", "N", "N", "N", "N", "Ti", "Ti", "Ti", "Ti", "Ti", "Ti", "Ti", "Ti", "Ti", "Ti", "Ti", "Ti", "Al", "Al", "Al", "Al", "Al", "Al", "Al", "Al", "Al", "Al", "Al", "Al"], "cartesian_positions_angstrom": [[0.192, 10.012, -15.322], [-0.524, 7.078, -15.298], [-1.25, 4.114, -15.296], [-3.417, 5.889, -15.292], [-2.681, 8.836, -15.293], [-1.986, 11.8, -15.29], [2.385, 8.213, -15.285], [-4.889, 10.593, -15.277], [0.916, 2.309, -15.276], [1.656, 5.275, -15.268], [-5.616, 7.651, -15.266], [-4.16, 13.54, -15.257], [-2.928, 4.32, -14.188], [-0.061, 5.484, -14.177], [0.679, 8.434, -14.174], [-1.454, 10.199, -14.169], [-0.787, 2.511, -14.148], [-2.206, 7.254, -14.152], [-5.108, 6.068, -14.149], [-4.397, 9.003, -14.142], [2.108, 3.678, -14.097], [-3.684, 11.946, -14.09], [2.83, 6.631, -14.086], [-7.316, 7.81, -14.078], [-3.144, 10.343, -13.053], [-2.487, 2.736, -13.042], [-4.615, 4.494, -13.032], [0.387, 3.87, -13.011], [-3.903, 7.44, -12.99], [1.106, 6.852, -12.973], [-0.294, 0.926, -12.941], [-6.807, 6.215, -12.942], [-5.348, 12.122, -12.927], [-6.107, 9.196, -12.932], [-1.685, 5.727, -12.887], [-0.956, 8.645, -12.875], [0.748, 2.299, -11.124], [-4.705, 10.259, -11.12], [0.229, 5.424, -11.098], [-4.286, 13.414, -11.077], [1.162, 8.528, -11.038], [-2.36, 7.514, -10.992], [-1.783, 11.238, -10.624], [-2.816, 4.311, -10.617], [-5.508, 7.336, -10.612], [2.172, 4.307, -8.316], [-2.206, 4.378, -8.111], [-6.517, 6.979, -8.091], [-2.207, 11.38, -8.07], [-2.184, 7.017, -8.122], [2.207, 6.8, -7.796], [-0.011, 10.601, -6.852], [-0.007, 7.935, -6.952], [-4.493, 10.619, -6.887], [-4.318, 7.956, -6.897], [0.112, 3.583, -6.919], [0.022, 0.89, -6.922], [0.0, 7.088, -4.391], [0.0, 4.424, -4.391], [-4.346, 7.088, -4.391], [-4.346, 4.424, -4.391], [-4.346, 14.177, -4.391], [-4.346, 11.513, -4.391], [-2.173, 3.544, -3.136], [2.173, 7.968, -3.136], [-2.173, 10.633, -3.136], [-2.173, 7.968, -3.136], [-6.519, 10.633, -3.136], [-6.519, 7.968, -3.136], [2.173, 7.088, -0.627], [2.173, 4.424, -0.627], [-2.173, 7.088, -0.627], [-2.173, 4.424, -0.627], [-6.519, 7.088, -0.627], [-2.173, 11.513, -0.627], [0.0, 3.544, 0.627], [0.0, 0.879, 0.627], [0.0, 10.633, 0.627], [0.0, 7.968, 0.627], [-4.346, 10.633, 0.627], [-4.346, 7.968, 0.627], [-4.346, 14.177, 3.136], [-4.346, 11.513, 3.136], [0.0, 7.088, 3.136], [0.0, 4.424, 3.136], [-4.346, 7.088, 3.136], [-4.346, 4.424, 3.136], [-6.519, 10.633, 4.391], [-6.519, 7.968, 4.391], [-2.173, 3.544, 4.391], [2.173, 7.968, 4.391], [-2.173, 10.633, 4.391], [-2.173, 7.968, 4.391], [-6.544, 7.001, 6.846], [-2.193, 11.432, 6.935], [2.193, 7.064, 6.868], [2.2, 4.388, 6.908], [-2.165, 7.177, 6.891], [-2.192, 4.487, 6.936], [-0.006, 3.381, 7.797], [-4.345, 3.568, 8.121], [0.008, 8.017, 8.151], [0.015, 0.816, 8.127], [-4.355, 7.803, 8.242], [-4.352, 10.441, 8.376], [-4.47, 12.768, 9.709], [-0.363, 8.064, 10.707], [-3.774, 7.092, 10.706], [-4.233, 4.039, 11.102], [-1.145, 5.26, 11.189], [-2.913, 9.944, 11.2], [-6.325, 10.065, 11.268], [2.015, 6.212, 11.281], [-1.431, 2.104, 11.278], [-6.769, 6.65, 11.304], [-2.993, 5.351, 12.976], [-1.585, 11.226, 12.991], [0.69, 9.499, 13.009], [-2.296, 8.277, 13.053], [-0.036, 6.502, 13.066], [-7.4, 8.761, 13.086], [-4.522, 10.034, 13.134], [-0.796, 3.579, 13.132], [2.096, 4.662, 13.185], [2.815, 7.659, 13.195], [-5.186, 7.106, 13.23], [-3.777, 12.986, 13.248], [-1.058, 9.662, 14.157], [-2.498, 3.764, 14.193], [-1.77, 6.698, 14.196], [-4.694, 5.5, 14.223], [1.121, 7.892, 14.245], [-3.963, 8.466, 14.273], [0.399, 4.93, 14.285], [-3.259, 11.391, 14.287], [-0.342, 1.967, 14.328], [3.249, 6.064, 14.373], [-6.175, 10.179, 14.372], [-6.896, 7.253, 14.371], [-4.21, 3.912, 15.352], [-0.59, 8.081, 15.361], [-2.75, 9.803, 15.394], [-1.325, 5.122, 15.392], [-3.459, 6.859, 15.4], [-2.06, 2.177, 15.421], [-6.37, 5.649, 15.444], [0.837, 3.319, 15.453], [1.56, 6.294, 15.45], [-5.662, 8.615, 15.474], [-4.935, 11.566, 15.487], [0.12, 0.374, 15.498], [-4.46, 9.952, 17.68], [-5.188, 6.995, 17.674], [-1.565, 11.134, 17.655], [2.03, 4.651, 17.684], [-7.374, 8.789, 17.689], [-3.745, 12.909, 17.688], [-0.142, 6.439, 17.656], [-0.864, 3.484, 17.668], [2.751, 7.62, 17.68], [-2.288, 8.199, 17.649], [-3.026, 5.235, 17.644], [0.586, 9.385, 17.647], [-5.669, 8.628, 19.907], [-6.392, 5.675, 19.906], [-2.768, 9.812, 19.906], [0.846, 3.313, 19.91], [0.122, 0.358, 19.906], [-4.947, 11.581, 19.905], [-1.324, 5.09, 19.902], [-2.05, 2.135, 19.905], [1.57, 6.269, 19.905], [-3.492, 6.86, 19.901], [-4.218, 3.907, 19.903], [-0.597, 8.044, 19.903], [-6.15, 10.22, 21.062], [-6.874, 7.267, 21.061], [-3.25, 11.403, 21.061], [0.369, 4.906, 21.06], [-0.356, 1.951, 21.062], [3.266, 6.086, 21.061], [-1.798, 6.682, 21.058], [-2.525, 3.727, 21.059], [1.095, 7.862, 21.06], [-3.972, 8.451, 21.059], [-4.696, 5.499, 21.058], [-1.074, 9.635, 21.06], [-4.451, 10.04, 22.22], [-5.174, 7.087, 22.218], [-1.55, 11.225, 22.219], [2.066, 4.721, 22.22], [-7.351, 8.856, 22.222], [-3.728, 12.992, 22.22], [-0.104, 6.496, 22.219], [-0.83, 3.542, 22.22], [2.791, 7.675, 22.221], [-2.274, 8.271, 22.219], [-2.998, 5.317, 22.216], [0.622, 9.452, 22.219], [-5.645, 8.715, 24.454], [-6.367, 5.766, 24.453], [-2.74, 9.904, 24.445], [0.878, 3.393, 24.46], [0.15, 0.437, 24.458], [-4.923, 11.67, 24.458], [-1.289, 5.16, 24.454], [-2.009, 2.21, 24.454], [1.604, 6.337, 24.458], [-3.466, 6.94, 24.443], [-4.185, 3.993, 24.447], [-0.56, 8.114, 24.446]]}, "structure_relaxed_in_r2scan": {"lattice_angstrom": [[4.346, 7.089, 0.0], [-8.692, 7.089, 0.0], [-2.475, -1.735, 42.048]], "species": ["Ti", "Ti", "Ti", "Ti", "Ti", "Ti", "Ti", "Ti", "Ti", "Ti", "Ti", "Ti", "N", "N", "N", "N", "N", "N", "N", "N", "N", "N", "N", "N", "Ti", "Ti", "Ti", "Ti", "Ti", "Ti", "Ti", "Ti", "Ti", "Ti", "Ti", "Ti", "Se", "Se", "Se", "Se", "Se", "Se", "Cd", "Cd", "Cd", "Se", "Se", "Cd", "Se", "Cd", "Cd", "Cd", "Se", "Cd", "Se", "Cd", "Se", "Cd", "Se", "Cd", "Se", "Cd", "Se", "Cd", "Se", "Cd", "Se", "Cd", "Se", "Cd", "Se", "Cd", "Se", "Cd", "Se", "Cd", "Se", "Cd", "Se", "Cd", "Se", "Cd", "Se", "Cd", "Se", "Cd", "Se", "Cd", "Se", "Cd", "Se", "Cd", "Se", "Cd", "Se", "Cd", "Se", "Cd", "Se", "Cd", "Cd", "Se", "Se", "Se", "Cd", "Cd", "Cd", "Cd", "Se", "Se", "Se", "Se", "Se", "Se", "Se", "Ti", "Ti", "Ti", "Ti", "Ti", "Ti", "Ti", "Ti", "Ti", "Ti", "Ti", "Ti", "N", "N", "N", "N", "N", "N", "N", "N", "N", "N", "N", "N", "Ti", "Ti", "Ti", "Ti", "Ti", "Ti", "Ti", "Ti", "Ti", "Ti", "Ti", "Ti", "Al", "Al", "Al", "Al", "Al", "Al", "Al", "Al", "Al", "Al", "Al", "Al", "Ti", "Ti", "Ti", "Ti", "Ti", "Ti", "Ti", "Ti", "Ti", "Ti", "Ti", "Ti", "N", "N", "N", "N", "N", "N", "N", "N", "N", "N", "N", "N", "Ti", "Ti", "Ti", "Ti", "Ti", "Ti", "Ti", "Ti", "Ti", "Ti", "Ti", "Ti", "Al", "Al", "Al", "Al", "Al", "Al", "Al", "Al", "Al", "Al", "Al", "Al"], "cartesian_positions_angstrom": [[0.184, 9.993, -15.38], [-0.539, 7.046, -15.35], [-1.265, 4.088, -15.347], [-3.428, 5.869, -15.365], [-2.701, 8.824, -15.356], [-2.004, 11.77, -15.344], [2.38, 8.194, -15.326], [-4.887, 10.58, -15.321], [0.898, 2.294, -15.299], [1.643, 5.24, -15.319], [-5.623, 7.637, -15.318], [-4.174, 13.525, -15.292], [-2.944, 4.303, -14.234], [-0.08, 5.448, -14.227], [0.691, 8.422, -14.221], [-1.468, 10.177, -14.215], [-0.809, 2.488, -14.163], [-2.208, 7.246, -14.212], [-5.112, 6.048, -14.194], [-4.391, 8.979, -14.176], [2.106, 3.66, -14.122], [-3.675, 11.926, -14.135], [2.826, 6.615, -14.12], [-7.325, 7.789, -14.125], [-3.162, 10.299, -13.044], [-2.507, 2.713, -13.072], [-4.617, 4.461, -13.096], [0.374, 3.842, -13.018], [-3.918, 7.39, -13.052], [1.114, 6.815, -13.039], [-0.326, 0.9, -12.915], [-6.808, 6.212, -13.015], [-5.334, 12.092, -12.982], [-6.102, 9.165, -12.982], [-1.701, 5.699, -12.976], [-0.949, 8.649, -12.991], [0.814, 2.28, -11.139], [-4.751, 10.271, -11.142], [0.146, 5.439, -11.144], [-4.194, 13.349, -11.12], [1.722, 8.34, -11.111], [-2.355, 7.69, -11.083], [-1.757, 11.29, -10.66], [-2.967, 4.268, -10.678], [-5.539, 7.373, -10.632], [2.148, 4.356, -8.303], [-2.222, 4.431, -8.164], [-6.471, 6.977, -8.125], [-2.225, 11.359, -8.066], [-2.201, 7.07, -8.109], [2.226, 6.844, -7.78], [-0.01, 10.641, -6.873], [0.004, 7.969, -6.948], [-4.511, 10.627, -6.904], [-4.312, 7.978, -6.842], [0.075, 3.594, -6.943], [0.049, 0.905, -6.905], [0.0, 7.088, -4.391], [0.0, 4.424, -4.391], [-4.346, 7.088, -4.391], [-4.346, 4.424, -4.391], [-4.346, 14.177, -4.391], [-4.346, 11.513, -4.391], [-2.173, 3.544, -3.136], [2.173, 7.968, -3.136], [-2.173, 10.633, -3.136], [-2.173, 7.968, -3.136], [-6.519, 10.633, -3.136], [-6.519, 7.968, -3.136], [2.173, 7.088, -0.627], [2.173, 4.424, -0.627], [-2.173, 7.088, -0.627], [-2.173, 4.424, -0.627], [-6.519, 7.088, -0.627], [-2.173, 11.513, -0.627], [0.0, 3.544, 0.627], [0.0, 0.879, 0.627], [0.0, 10.633, 0.627], [0.0, 7.968, 0.627], [-4.346, 10.633, 0.627], [-4.346, 7.968, 0.627], [-4.346, 14.177, 3.136], [-4.346, 11.513, 3.136], [0.0, 7.088, 3.136], [0.0, 4.424, 3.136], [-4.346, 7.088, 3.136], [-4.346, 4.424, 3.136], [-6.519, 10.633, 4.391], [-6.519, 7.968, 4.391], [-2.173, 3.544, 4.391], [2.173, 7.968, 4.391], [-2.173, 10.633, 4.391], [-2.173, 7.968, 4.391], [-6.553, 6.993, 6.867], [-2.207, 11.431, 6.917], [2.227, 7.064, 6.885], [2.191, 4.402, 6.872], [-2.166, 7.209, 6.902], [-2.2, 4.517, 6.923], [-0.014, 3.371, 7.702], [-4.356, 3.573, 8.092], [0.025, 8.027, 8.143], [0.024, 0.837, 8.151], [-4.353, 7.805, 8.246], [-4.385, 10.457, 8.41], [-4.489, 12.746, 9.754], [-0.303, 8.11, 10.736], [-3.753, 7.099, 10.733], [-4.233, 4.06, 11.127], [-1.161, 5.312, 11.201], [-2.906, 9.928, 11.233], [-6.332, 10.028, 11.304], [2.006, 6.212, 11.311], [-1.442, 2.122, 11.286], [-6.732, 6.548, 11.312], [-2.988, 5.347, 13.018], [-1.589, 11.223, 13.025], [0.67, 9.509, 13.064], [-2.29, 8.296, 13.11], [-0.048, 6.496, 13.102], [-7.42, 8.733, 13.1], [-4.521, 10.033, 13.156], [-0.8, 3.572, 13.152], [2.098, 4.652, 13.211], [2.814, 7.664, 13.19], [-5.202, 7.1, 13.252], [-3.798, 12.964, 13.244], [-1.07, 9.638, 14.204], [-2.503, 3.75, 14.223], [-1.779, 6.69, 14.222], [-4.7, 5.501, 14.248], [1.123, 7.885, 14.259], [-3.963, 8.451, 14.289], [0.4, 4.917, 14.294], [-3.261, 11.391, 14.317], [-0.34, 1.963, 14.347], [3.251, 6.066, 14.389], [-6.162, 10.178, 14.406], [-6.899, 7.233, 14.38], [-4.221, 3.904, 15.384], [-0.588, 8.061, 15.401], [-2.754, 9.8, 15.417], [-1.321, 5.115, 15.412], [-3.458, 6.845, 15.434], [-2.056, 2.177, 15.444], [-6.366, 5.641, 15.468], [0.848, 3.326, 15.479], [1.568, 6.29, 15.471], [-5.642, 8.611, 15.502], [-4.93, 11.573, 15.523], [0.13, 0.378, 15.508], [-4.481, 9.895, 17.702], [-5.214, 6.923, 17.698], [-1.595, 11.067, 17.681], [2.011, 4.585, 17.702], [-7.386, 8.733, 17.706], [-3.759, 12.858, 17.709], [-0.17, 6.368, 17.678], [-0.88, 3.411, 17.689], [2.739, 7.555, 17.7], [-2.31, 8.129, 17.671], [-3.049, 5.162, 17.669], [0.56, 9.307, 17.668], [-5.657, 8.632, 19.923], [-6.381, 5.678, 19.924], [-2.759, 9.814, 19.928], [0.86, 3.316, 19.925], [0.138, 0.363, 19.926], [-4.933, 11.587, 19.918], [-1.308, 5.09, 19.924], [-2.038, 2.138, 19.923], [1.585, 6.272, 19.924], [-3.479, 6.864, 19.914], [-4.207, 3.909, 19.922], [-0.587, 8.045, 19.919], [-6.15, 10.214, 21.086], [-6.873, 7.264, 21.084], [-3.251, 11.399, 21.085], [0.371, 4.899, 21.086], [-0.356, 1.946, 21.086], [3.266, 6.081, 21.086], [-1.798, 6.675, 21.079], [-2.522, 3.722, 21.081], [1.096, 7.855, 21.083], [-3.972, 8.445, 21.082], [-4.695, 5.494, 21.078], [-1.074, 9.629, 21.08], [-4.466, 10.031, 22.242], [-5.188, 7.077, 22.237], [-1.566, 11.213, 22.245], [2.055, 4.711, 22.244], [-7.366, 8.843, 22.249], [-3.742, 12.982, 22.246], [-0.118, 6.482, 22.243], [-0.842, 3.529, 22.249], [2.776, 7.664, 22.248], [-2.288, 8.259, 22.242], [-3.014, 5.305, 22.238], [0.607, 9.44, 22.24], [-5.63, 8.764, 24.471], [-6.354, 5.822, 24.47], [-2.732, 9.95, 24.464], [0.898, 3.454, 24.491], [0.158, 0.49, 24.491], [-4.907, 11.722, 24.486], [-1.278, 5.208, 24.48], [-1.996, 2.254, 24.486], [1.622, 6.384, 24.49], [-3.461, 6.986, 24.461], [-4.169, 4.042, 24.468], [-0.539, 8.166, 24.47]]}}], "notes_on_the_results": {"notes": ["in cell 1 the two interfaces together are rich in the semiconductor's anions, as the search could choose among a face's endings and add atoms; a real contact with fewer to draw on could have another barrier", "at electron barriers under 0.16 eV the Fermi level is inside r²SCAN's own conduction band, whose electrons may hold the barrier up", "a negative interface energy may mean that the two crystals gain by reacting, or may come from where a free chemical potential was put in its range. The barrier is that of the arrangements found, and another search could give a different one", "the search could add or remove atoms at the chemical potentials given, as if from a reservoir, and the interface energy includes what that gained; had the two crystals been their only source, with pure elements left over, the same cells would give 1.21 J/m², or less if those elements reacted in turn", "the calculated gap is 0.2 to 0.4 eV narrower than the measured one"]}, "run_times": ["structure search with the learned potential PET-MAD (211 atoms): 1,320 s on 16 vCPUs (AMD EPYC).", "r²SCAN relaxation in our DFT code (211 atoms): 475 s on 60 vCPUs (AMD EPYC).", "r²SCAN single point in our DFT code (211 atoms): 426 s on 60 vCPUs (AMD EPYC)."]}